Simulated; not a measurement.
{"formula": "Ba3In2", "space_group": "C2/c", "property": "orbital make-up of the electronic states", "method": {"name": "r²SCAN, with Löwdin's projections of the states", "program": "our DFT code", "known_error": "In our tests on 61 crystals, our DFT code and VASP agreed within 0.05 eV on a centre and 1 point on a share nine times in ten, but another choice of orbitals often changes a share by 10 to 60% of itself, and typically moves a centre by 0.1 eV, or by 0.3 for an early metal's d and 0.7 for a metal's p."}, "notes": ["Our DFT code projects the states on free atoms' orbitals, made orthogonal by Löwdin's method, and our own script averages over energy, so counts and shares are approximate.", "A shell's centre is the mean energy of the middle 80% of its filled states, over all its element's atoms, and its marks are the means around their 10% and 90% points. Its count includes its share of the bonds, so a formally empty shell has one too.", "Energies are from the Fermi level, and states are counted down to −17 eV. A shell may have gaps between its marks, so its centre is a mean and needn't be a level. Weight in a distant band can pull a mark far out, and the centre too.", "Densities of states are of both spins, and are converged to about 5%, except beside narrow peaks and in dips. Those at the Fermi level are averaged over about 0.1 eV, so beside a steep edge they take in its tail.", "The rest of the states lies in shells that aren't named, such as most elements' outer s, or in no orbital, as between the atoms. Most metals' empty p shells aren't projected on, so their neighbours' counts and shares take in part of that weight.", "The empty d shell of Ba is projected on for the shares, and not for the counts.", "The d shell of Ba is wide enough to take in part of the neighbours' states, so its weight at the Fermi level can be too high.", "These states are calculated without spin–orbit coupling, which would split Ba 5p and In 5p."], "structure": {"cell": {"a": 9.595, "b": 9.515, "c": 9.762, "beta": 109.02}, "sites": [["Ba", "4e", 0, 0.1636, 0.25], ["Ba", "8f", 0.2056, 0.4602, 0.9683], ["In", "8f", 0.0966, 0.2129, 0.662]], "relaxed_in": "r²SCAN", "starting_structure": "a calculated one, made by putting other elements into a structure from the Materials Project or the Crystallography Open Database and relaxing it with the learned potential PET-OMat"}, "values": {"filled_shells": {"Ba 5p": {"electrons_per_atom": 6.0, "centre_eV": -14.29, "lower_mark_eV": -14.7, "upper_mark_eV": -14.0}, "In 5s": {"electrons_per_atom": 1.5, "centre_eV": -4.91, "lower_mark_eV": -6.0, "upper_mark_eV": -3.2}, "In 5p": {"electrons_per_atom": 3.1, "centre_eV": -0.91, "lower_mark_eV": -4.4, "upper_mark_eV": -0.2}}, "states_at_the_fermi_level_per_eV_per_atom": 0.68, "mean_states_per_eV_per_atom_in_ranges_from_the_fermi_level": {"−1.5 to 0 eV": 0.94, "−0.3 to 0 eV": 0.98, "0 to 0.3 eV": 0.61, "0 to 1.5 eV": 0.84}, "shares_at_the_fermi_level_percent": {"Ba 5d": 50, "In 5p": 43, "In 5s": 1, "the rest": 6}, "states_at_the_fermi_level_per_eV_per_atom_of_its_element": {"Ba 5d": 0.57, "In 5s": 0.01, "In 5p": 0.74}}, "ground_state": {"method": "r²SCAN", "program": "our DFT code", "energy_above_hull_meV_per_atom": 0, "magnetic_order": "none"}, "notes_on_the_results": {"notes": ["Within 1.5 eV of the Fermi level the density of states, per eV and atom and averaged over about 0.1 eV, is highest (1.31) at +1.45 eV. Within 1.5 eV of the Fermi level it is lowest (0.46) at +0.65 eV."]}, "run_times": {"this_property": ["Our DFT code, r²SCAN single point with density of states, 2 runs (10 atoms, 144 k-points, 700-point k-mesh for the density of states): 48 to 56 s each on 16 vCPUs (AMD EPYC).", "Of these, the runs added for the analysis of the shells (methods run: r²SCAN) used 13 vCPU-minutes.", "Of these, the runs added for the analysis of the Fermi level (methods run: r²SCAN) used 15 vCPU-minutes.", "A calculation may also rest on runs that weren't added for it."]}}